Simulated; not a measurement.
{"material": "amorphous B₅₅C₂₄H₁₄N₇ at 2.151 g/cm³", "family": "covalent amorphous films", "design": {"base": "B", "second": "H", "second_percent": 14, "third": "N", "third_percent": 7, "fourth": "C", "fourth_percent": 24, "packing": 81}, "nominal_atomic_percent": {"B": 55.0, "C": 24.0, "H": 14.0, "N": 7.0}, "method": "One cell of this glass, which learned potentials quenched from the melt and DFT then relaxed. One cell's values scatter about the glass's. Springs hindered gas molecules from forming while it was hot, and where there is Si they also hinder any O from bonding to C or H. The density is an input. So fast a quench leaves far more dangling bonds than a real film has, and the composition may really crystallise or unmix. VASP then calculated the cells in r²SCAN+rVV10 at one k-point, without spin. A cell counts as relaxed if no force is over 0.15 eV/Å. A learned potential proposes how the ions follow a strain or a field, and directions in which it slides are pinned. That can leave one cell's modulus a fifth too high. The moduli are Voigt's averages, an upper bound. Neighbours are counted within 0.4 Å of the sum of their covalent radii but not across four-membered rings, and their means are over the atoms other than hydrogen. The mean bond length averages each kind of bond's median, and leaves out bonds to hydrogen. The formation energy is from the elements' crystals and molecules, whose runs had their own cutoff and k-meshes, with no correction. The electrons' responses are plain r²SCAN's. The spectrum is of independent electrons on a finer mesh, with the empty bands raised by HSE06's shift. The index is at 633 nm, from ε∞ in a finite field, with that spectrum's dispersion. A defect's absorption can pull a cell's index below √ε∞.", "check_against_measurements": {"summary": "Against measurements on deposited films, at their measured densities, this method's mean error, and its root-mean-square error in a change, were: Young's modulus 15% high and 31% (9 cases, and 4 with no value); index 31% high and 76% (10 cases, and 7 with no value); dielectric constant κ 4% low and 23% (13 cases, and 1 with no value). Over amorphous materials of all sorts, they were 1% high and 2% for 50 bond lengths, and 1% high and 13% for 53 coordination numbers. The index did no better than predicting no change. No formation energy or thermal conductivity was compared.", "properties": {"Young's modulus": {"bar": "missed, with an error in a change of 31%, against a bar of 22% and 143% for predicting no change", "least_change_taken_as_resolved": "37%"}, "dielectric constant κ": {"bar": "missed, with an error in a change of 23%, against a bar of 15% and 40% for predicting no change", "least_change_taken_as_resolved": "27%"}, "mean bond length": {"bar": "missed, with an error in a change of 2.7% among films, against a bar of 2% and 22% for predicting no change", "least_change_taken_as_resolved": "4%"}, "mean coordination number": {"bar": "missed, with an error in a change of 13% (15% among films), against a bar of 10% and 69% for predicting no change", "least_change_taken_as_resolved": "17%"}}, "failed": {"refractive index": "an error in a change of 76%, against a bar of 3.5% and 18% for predicting no change"}}, "atoms_in_the_cell": {"B": 62, "C": 27, "H": 16, "N": 8}, "density_g_per_cm3": 2.151, "youngs_modulus_gpa": 227.616, "mean_coordination": 4.371, "mean_bond_length_angstrom": 1.671, "formation_energy_ev_per_atom": 0.094, "pressure_gpa": -1.905, "bulk_modulus_gpa": 139.878, "shear_modulus_gpa": 92.618, "hse06_gap_between_levels_at_gamma_ev": 0.35, "failures": ["It gave no response to a field. Its ε∞ was very uneven or far too large, as a level in the gap can make it, and is left out."], "structure_from_the_learned_potential": {"cubic_cell_side_angstrom": 9.534, "positions_angstrom": {"B": [[6.516, 6.851, 6.819], [7.15, 3.596, 4.21], [9.394, 5.142, 5.001], [7.308, 8.031, 1.02], [1.663, 2.075, 5.242], [8.752, 3.011, 3.592], [7.141, 0.209, 6.958], [0.473, 8.754, 7.613], [2.777, 3.488, 5.64], [0.788, 8.189, 3.357], [5.294, 0.594, 4.725], [0.439, 6.878, 4.674], [1.953, 3.273, 4.0], [3.384, 4.376, 2.231], [0.031, 3.143, 9.172], [0.968, 6.234, 6.212], [7.345, 2.55, 5.832], [0.765, 1.122, 3.914], [3.095, 9.177, 0.761], [7.956, 6.273, 7.563], [4.662, 3.652, 5.597], [5.758, 2.722, 6.649], [3.054, 1.98, 1.674], [8.053, 1.078, 2.19], [5.328, 5.769, 2.972], [3.261, 7.715, 6.176], [0.105, 5.671, 7.955], [8.348, 6.256, 4.009], [7.684, 3.762, 2.479], [4.377, 9.0, 7.021], [5.506, 4.453, 7.01], [3.982, 2.105, 6.096], [1.415, 2.868, 1.64], [6.879, 3.226, 0.552], [6.875, 5.316, 3.586], [7.618, 5.097, 5.176], [3.121, 0.307, 4.031], [4.158, 3.015, 8.653], [8.169, 5.58, 2.336], [1.403, 6.978, 7.912], [5.82, 2.368, 4.848], [7.804, 8.001, 7.346], [0.288, 5.575, 3.278], [8.272, 0.656, 4.673], [8.922, 4.111, 7.783], [8.153, 1.976, 0.129], [0.502, 4.016, 3.895], [2.549, 9.428, 6.197], [3.541, 6.72, 1.498], [1.537, 2.766, 8.087], [5.246, 7.726, 6.168], [9.351, 4.239, 2.246], [4.467, 7.884, 3.687], [0.311, 1.055, 5.994], [0.479, 4.428, 6.488], [5.231, 3.812, 4.009], [6.929, 8.288, 5.79], [1.617, 5.19, 0.544], [7.877, 3.317, 8.697], [7.188, 3.75, 7.155], [9.326, 7.224, 7.193], [0.957, 1.438, 9.147]], "C": [[2.995, 1.134, 5.369], [7.918, 8.689, 4.652], [4.58, 1.959, 7.523], [4.532, 4.564, 8.257], [4.281, 0.602, 8.053], [1.73, 0.045, 3.273], [6.28, 8.533, 9.436], [2.633, 3.096, 2.619], [7.827, 6.529, 1.092], [8.22, 1.24, 6.141], [1.32, 6.777, 3.303], [8.869, 1.465, 3.466], [3.799, 0.669, 9.342], [1.442, 1.474, 1.108], [8.828, 7.85, 4.052], [0.21, 0.058, 8.888], [7.395, 2.323, 1.587], [2.197, 0.443, 1.799], [5.736, 9.344, 6.05], [1.54, 3.251, 6.571], [8.309, 0.324, 9.387], [8.202, 9.289, 1.338], [4.032, 2.009, 0.43], [4.241, 7.182, 5.047], [7.274, 9.171, 8.469], [0.654, 3.964, 0.906], [6.943, 5.325, 6.59]], "H": [[2.452, 3.343, 8.689], [4.208, 6.093, 5.027], [9.179, 8.897, 1.628], [5.065, 1.997, 0.816], [7.194, 5.932, 0.426], [5.919, 3.891, 0.565], [1.936, 1.545, 8.224], [4.94, 5.142, 9.086], [2.361, 6.531, 3.417], [2.603, 4.31, 4.654], [3.5, 7.522, 9.172], [5.668, 9.31, 0.36], [8.775, 6.651, 0.547], [3.621, 5.092, 7.959], [0.648, 8.941, 0.118], [5.627, 7.799, 8.981]], "N": [[2.291, 6.808, 6.772], [4.666, 4.51, 2.867], [1.157, 5.997, 8.969], [3.231, 7.789, 0.58], [1.132, 9.479, 6.524], [2.896, 5.421, 1.331], [4.594, 6.954, 2.533], [4.474, 9.369, 3.74]]}}, "structure_relaxed_by_dft": {"cubic_cell_side_angstrom": 9.534, "positions_angstrom": {"B": [[6.416, 6.837, 6.8], [7.032, 3.594, 4.179], [9.252, 4.868, 4.979], [7.358, 8.055, 1.018], [1.637, 2.092, 5.198], [8.715, 3.058, 3.629], [7.151, 0.191, 6.964], [0.328, 8.819, 7.449], [2.785, 3.46, 5.596], [0.848, 8.171, 3.495], [5.296, 0.628, 4.671], [0.461, 6.858, 4.925], [1.932, 3.225, 3.905], [3.353, 4.324, 2.261], [0.033, 3.136, 9.143], [1.142, 6.422, 6.502], [7.298, 2.547, 5.813], [0.821, 1.168, 3.828], [2.979, 9.084, 0.601], [7.961, 6.26, 7.436], [4.641, 3.655, 5.604], [5.735, 2.728, 6.651], [3.017, 1.859, 1.604], [8.114, 1.114, 2.17], [5.259, 5.808, 2.935], [3.338, 7.812, 6.307], [0.277, 5.738, 7.864], [8.332, 6.196, 4.108], [7.65, 3.795, 2.5], [4.414, 9.062, 6.925], [5.489, 4.438, 7.042], [3.988, 2.131, 6.11], [1.44, 2.78, 1.607], [6.876, 3.224, 0.503], [6.818, 5.397, 3.548], [7.472, 5.064, 5.161], [3.148, 0.341, 3.998], [4.213, 2.963, 8.698], [8.159, 5.61, 2.387], [2.301, 6.873, 8.583], [5.799, 2.358, 4.839], [7.715, 7.932, 7.243], [0.248, 5.596, 3.341], [8.231, 0.664, 4.612], [8.864, 4.301, 7.832], [8.199, 2.019, 0.124], [0.51, 4.024, 3.818], [2.541, 9.459, 6.154], [3.506, 6.628, 1.416], [1.533, 2.805, 8.063], [5.154, 7.698, 6.136], [9.329, 4.281, 2.242], [4.381, 7.926, 3.644], [0.335, 1.176, 6.03], [0.547, 4.567, 6.455], [5.234, 3.859, 4.01], [6.858, 8.338, 5.74], [1.562, 5.117, 0.603], [7.906, 3.411, 8.708], [7.149, 3.765, 7.125], [9.271, 7.278, 7.052], [0.986, 1.415, 9.063]], "C": [[3.007, 1.171, 5.356], [7.882, 8.692, 4.621], [4.582, 1.95, 7.545], [4.533, 4.517, 8.326], [4.268, 0.58, 8.016], [1.753, 0.011, 3.252], [6.322, 8.551, 9.45], [2.688, 2.978, 2.582], [7.785, 6.559, 1.143], [8.241, 1.225, 6.102], [1.332, 6.739, 3.511], [8.884, 1.485, 3.471], [3.768, 0.583, 9.285], [1.452, 1.4, 1.035], [8.906, 7.881, 4.187], [0.184, 0.06, 8.789], [7.476, 2.37, 1.563], [2.153, 0.294, 1.727], [5.699, 9.353, 5.989], [1.54, 3.305, 6.544], [8.315, 0.372, 9.358], [8.231, 9.323, 1.311], [4.011, 1.927, 0.409], [4.103, 7.217, 5.008], [7.22, 9.29, 8.469], [0.631, 3.903, 0.96], [6.875, 5.332, 6.59]], "H": [[2.388, 3.387, 8.701], [4.002, 6.128, 4.997], [9.221, 8.943, 1.595], [5.022, 1.866, 0.862], [7.1, 5.96, 0.522], [5.855, 3.794, 0.607], [1.951, 1.572, 8.155], [4.939, 5.123, 9.144], [2.366, 6.435, 3.54], [2.551, 4.294, 4.633], [4.121, 7.662, 9.28], [5.683, 9.284, 0.43], [8.716, 6.626, 0.54], [3.593, 4.996, 8.031], [0.633, 8.856, 9.486], [5.708, 7.787, 8.97]], "N": [[2.43, 7.0, 7.159], [4.602, 4.541, 2.903], [1.252, 5.997, 9.028], [3.196, 7.56, 0.19], [1.122, 9.528, 6.459], [2.83, 5.361, 1.378], [4.511, 7.0, 2.435], [4.493, 9.409, 3.667]]}}, "run_times": ["melt and quenches on learned NEPs in LAMMPS, and an anneal on PET-MAD-S 1.6, 6 runs (108 to 113 atoms): 3,643 to 7,001 s each on 4 vCPUs (AMD EPYC, Intel Xeon).", "r²SCAN+rVV10 relaxation in VASP, 6 runs (108 to 113 atoms): 521 to 847 s each on 16 vCPUs (AMD EPYC, Intel Xeon).", "r²SCAN response to a field in VASP, 4 runs (111 to 113 atoms): 795 to 1,483 s each on 16 vCPUs (AMD EPYC).", "r²SCAN+rVV10 force constants in VASP, 4 runs (111 to 113 atoms): 368 to 1,148 s each on 16 vCPUs (AMD EPYC, Intel Xeon).", "r²SCAN+rVV10 elastic constants in VASP, 5 runs (108 to 113 atoms): 544 to 1,010 s each on 16 vCPUs (AMD EPYC, Intel Xeon).", "HSE06 levels in VASP, 4 runs (111 to 113 atoms): 43 to 89 s each on 16 vCPUs (AMD EPYC, Intel Xeon).", "r²SCAN optical spectrum in VASP, 4 runs (111 to 113 atoms): 245 to 339 s each on 16 vCPUs (AMD EPYC).", "r²SCAN+rVV10 elastic constants in VASP, with no result: 497 s on 16 vCPUs (AMD EPYC)."]}